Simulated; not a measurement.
{"formula": "MgCoF4", "space_group": "I4_1md", "property": "magnetic ground state among collinear orders", "method": {"name": "r²SCAN+U (U = 2.3 eV on Co)", "program": "dft", "known_error": "On oxides and halides with a U in our tests, it told rightly whether a magnet has a net moment or is an antiferromagnet in 158 of 184, missed measured ordered moments by 0.3 μB on average, and gave an order to 10 of 11 that really have none. Its competing phases and elements may have used one too. Put on one zero, their energies agreed within 0.13 meV per atom in nine of ten, but about one magnetic run in fifty ended in another state."}, "notes": ["The moments are spins alone, and a site's is that within a sphere whose radius is about 0.4 of its atom's shortest bond.", "In our tests on five chlorides and bromides, the gap in r²SCAN with a U was up to 1.5 eV too narrow. We have tested no fluoride, whose gap may be several eV too narrow."], "caution": "Some of these results are doubtful; see the notes after them.", "structure": {"cell": {"a": 6.591, "c": 6.232}, "sites": [["Mg", "4a", 0, 0, 0], ["Co", "4a", 0, 0, 0.4971], ["F", "8b", 0, 0.1953, 0.7554], ["F", "8b", 0, 0.1979, 0.2411]], "relaxed_in": "r²SCAN+U (U = 2.3 eV on Co)", "starting_structure": "a calculated one from the Alexandria database"}, "values": {"magnetic_order": "antiferromagnetic", "kind_of_order_is_decided_in_this_method": true, "net_moment_μB_per_formula_unit": 0.0, "site_moments_μB": {"Co": [2.64, -2.64]}, "list_of_orders": [{"order": "the ground state's order (spins opposed in all of the Co–Co pairs at 3.65 Å and none at 5.61 Å)", "energy_meV_per_magnetic_atom": -4.0}, {"order": "spins opposed in 3/4 of the Co–Co pairs at 3.65 Å and half at 5.61 Å", "energy_meV_per_magnetic_atom": -3.5}, {"order": "spins opposed in half of the Co–Co pairs at 3.65 Å and half at 5.61 Å", "energy_meV_per_magnetic_atom": -2.5}, {"order": "spins opposed in half of the Co–Co pairs at 3.65 Å and all at 5.61 Å", "energy_meV_per_magnetic_atom": -2.4}, {"order": "parallel spins", "energy_meV_per_magnetic_atom": 0}]}, "ground_state": {"method": "r²SCAN+U", "program": "dft", "energy_above_hull_meV_per_atom": 2}, "notes_on_the_results": {"notes": ["By their coarse meshes of k-points, the list's energies can be several meV off.", "Spins are opposed in all of the Co–Co pairs at 3.65 Å. The spins form alternating (110) layers, 2.3 Å apart.", "This is the lowest state found from seven collinear starts. The list's distances and energies, per Co, are from rougher runs with fewer k-points, on the structure relaxed from parallel spins. With the full k-points, and relaxed only where that promised a gain, this state lies 4.0 meV per Co below parallel spins. Relaxing this order promised next to no gain, so its structure is the one to which the parallel start relaxed. The list leaves out further states, from −1.5 up.", "The electrons with a U may settle in several states, and this is the lowest that a search found in this cell."]}}